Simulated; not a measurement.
{"formula": "Tl2MnCl5", "space_group": "Cm", "property": "relaxed structure and formation energy", "method": {"name": "r²SCAN+U+rVV10 (U = 1.7 eV on Mn)", "program": "our DFT code", "known_error": "On oxides and halides with a U in our tests, it missed measured formation enthalpies by 0.03 eV per atom and volumes by 2% on average. Its competing phases and elements may have used any of our builds. Put on one zero, their energies agreed within 0.13 meV per atom in nine of ten, but about one magnetic run in fifty ended in another state."}, "notes": ["A learned potential took the relaxation's first steps, and DFT finished it. No distortion of lower symmetry was looked for, except any that an order of spins or orbitals brings, so the crystal may be unstable against one.", "The values with spin–orbit coupling rest on a further run, with no atom moved and the spins started along c. All the others leave it out. In our tests on six compounds, our DFT code and VASP differed by 0.01 eV per atom on average in the coupling's effect on the formation energy.", "The hull is built from a list of measured and predicted phases of these elements, in the same method. Most of those were relaxed by a learned potential and then loosely by DFT, which in a few left the potential's cell as it was.", "The energies of the metals with a U, and of O₂, F₂ and Cl₂, each have a shift that is fitted to measured formation enthalpies.", "A label such as Tl1 counts that element's sites, in the structure's order.", "The formation energy is relative to hcp Tl, Mn's fitted energy and Cl₂'s fitted energy.", "In our tests on five chlorides and bromides, the gap in r²SCAN with a U was up to 1.5 eV too narrow.", "r²SCAN+U+rVV10 can choose the wrong magnetic order, or give one to a crystal that really has none."], "caution": "Some of these results are doubtful; see the notes after them.", "values": {"formation_energy_eV_per_atom": -1.212, "energy_above_hull_meV_per_atom": 81, "band_gap_eV": 0.9, "gap_is_direct": false, "least_direct_gap_eV": 1.19, "density_g_per_cm3": 4.69, "volume_Å3_per_atom": 28.36, "magnetic_order": "ferromagnetic", "kind_of_order_is_decided_in_this_method": true, "net_moment_μB_per_formula_unit": 4.0, "formation_energy_with_spin_orbit_eV_per_atom": -1.164, "band_gap_with_spin_orbit_eV": 0.9, "dimensions_of_bonding": 3, "is_polar": true, "nearest_neighbours_Å": {"Mn–Cl": 2.3, "Tl–Cl": 3.18}, "neighbours": {"Tl1": "9 Cl at 3.18 to 3.58 Å [1 more Cl at 3.97 Å]", "Tl2": "10 Cl at 3.22 to 3.51 Å", "Mn": "5 Cl (4 at 2.30 and 1 at 2.35 Å) [MnCl₅ square pyramid]", "Cl1": "1 Mn at 2.35 Å and 3 Tl (1 at 3.18 and 2 at 3.50 Å)", "Cl2": "1 Mn at 2.30 Å and 4 Tl (1 at 3.28, 1 at 3.41 and 2 at 3.44 Å)", "Cl3": "1 Mn at 2.30 Å and 4 Tl at 3.22 to 3.58 Å"}, "lowest_mixture_of_other_formulas": [{"formula": "TlMnCl3", "space_group": "Pnma", "share_of_atoms": 0.625, "formation_energy_eV_per_atom": -1.48, "structure_is_from": "the Materials Project"}, {"formula": "Tl2Cl3", "space_group": "Pnma", "share_of_atoms": 0.208, "formation_energy_eV_per_atom": -1.08, "structure_is_from": "the Materials Project"}, {"formula": "TlCl3", "space_group": "C2/m", "share_of_atoms": 0.167, "formation_energy_eV_per_atom": -0.855, "structure_is_from": "the Materials Project"}], "energy_above_that_mixture_meV_per_atom": 81}, "structure": {"cell": {"a": 11.389, "b": 6.974, "c": 7.134, "beta": 126.77}, "sites": [["Tl", "2a", 0, 0, 0], ["Tl", "2a", 0.4974, 0, 0.4594], ["Mn", "2a", 0.2282, 0, 0.702], ["Cl", "2a", 0.9729, 0, 0.4181], ["Cl", "4b", 0.2458, 0.2305, 0.9476], ["Cl", "4b", 0.2828, 0.2299, 0.5347]], "relaxed_in": "r²SCAN+U+rVV10 (U = 1.7 eV on Mn)", "before_relaxation": {"source": "a calculated one from the Alexandria database", "space_group": "I4mm", "cell": {"a": 7.202, "c": 9.583}, "sites": [["Tl", "4b", 0, 0.5, 0], ["Mn", "2a", 0, 0, 0.2472], ["Cl", "2a", 0, 0, 0.003], ["Cl", "8c", 0.2223, 0.2223, 0.2853]]}}, "notes_on_the_results": {"notes": ["The crystal's relaxation began in space group I4mm with 8 atoms in the primitive cell, and didn't keep that symmetry.", "Through its 9 Cl, Tl1 shares faces with 4 Tl and 1 Mn, edges with 2 Tl and 3 Mn, and corners with 8 Tl. Through its 10 Cl, Tl2 shares faces with 4 Tl and 2 Mn, edges with 2 Tl and 2 Mn, and corners with 10 Tl. Through its 5 Cl, Mn shares faces with 3 Tl, and edges with 5 Tl.", "Another structure of this formula, one from OQMD in space group I4mm, lies 1 meV per atom above the crystal, which counts as a tie, and has nearly the same volume.", "Occupations of the d shells' natural orbitals, out of 1 for each spin, with U = 1.7 eV on Mn: Mn, majority 1.00 × 3, 0.99, 0.62 and minority 0.25, 0.14, 0.07 × 3.", "The electrons with a U may settle in several states, and this is the lowest that a search found in this cell.", "The band gap is indirect, from Γ to the zone-boundary point k = (0.5, 0.5, −0.5). Both edges of the gap belong to the majority spin. The least direct gap within one spin lies at a point near k = (0.21, 0.21, −0.12). Here k is in the reciprocal axes of the conventional cell."]}, "run_times": {"relaxation_and_ground_state": ["The learned potential PET-OMat, first guess at the structure, which DFT may not use (8 atoms): 11 s on 4 vCPUs (AMD EPYC).", "Our DFT code, r²SCAN+U+rVV10 single point, 10 runs (spin-polarised): from 8 s (8 atoms, 75 k-points) to 35 s (8 atoms, 6×6×6 k-mesh) on 4 vCPUs, summing to 3.1 min.", "Our DFT code, r²SCAN+U+rVV10 single point, 7 runs (spin-polarised): from 16 s (8 atoms, 192 k-points) to 1.9 min (32 atoms, 64 k-points, light settings) on 16 vCPUs (Intel Xeon), summing to 5.3 min.", "Our DFT code, r²SCAN+U+rVV10 search for the lowest filling of the orbitals, 2 runs (8 atoms, 16 k-points, spin-polarised, light settings): 11 to 27 s each on 4 vCPUs.", "Our DFT code, r²SCAN+U+rVV10 search for the lowest filling of the orbitals (32 atoms, 9 k-points, spin-polarised, light settings): 59 s on 16 vCPUs (Intel Xeon).", "Our DFT code, r²SCAN+U+rVV10 relaxation, 8 runs (spin-polarised): from 11 s (8 atoms, 192 k-points, 2 steps) to 3.0 min (32 atoms, 64 k-points, 8 steps) on 16 vCPUs (Intel Xeon), summing to 9.5 min.", "Our DFT code, r²SCAN+U+rVV10 single point with band energies, 2 runs (8 atoms, 192 k-points, spin-polarised): 22 s (bands at 35 k-points) and 40 s (bands at 150 k-points) on 16 vCPUs (Intel Xeon).", "Our DFT code, r²SCAN+U+rVV10 single point with band energies (8 atoms, 60 k-points, bands at 18 k-points, spin-polarised): 14 s on 4 vCPUs (AMD EPYC).", "Our DFT code, r²SCAN+U+rVV10+SOC single point with band energies (8 atoms, 60 k-points, bands at 18 k-points): 26 s on 16 vCPUs (Intel Xeon).", "Together these used 4.9 vCPU-hours."]}}